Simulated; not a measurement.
{"material": "amorphous Zn₇₄Hf₁₅Sn₁₁ oxide", "family": "amorphous oxide semiconductors", "design": {"base": "Zn", "second": "Sn", "second_percent": 11, "third": "Hf", "third_percent": 15, "fourth": null, "fourth_percent": 0}, "nominal_atomic_percent": {"Hf": 6.64, "O": 55.75, "Sn": 4.87, "Zn": 32.74}, "method": "One cell of this glass, which learned potentials quenched from the melt and DFT then relaxed. One cell's values scatter about the glass's. Springs kept the hot anions from pairing. So fast a quench leaves more disorder than a real glass has, and the composition may really crystallise or unmix. VASP then calculated the cells in r²SCAN+rVV10 at one k-point, without spin. A cell counts as relaxed if no force is over 0.15 eV/Å. A learned potential proposes how the ions follow a strain or a field, and directions in which it slides are pinned. That can leave one cell's modulus a fifth too high. The moduli are Voigt's averages, an upper bound. Neighbours are counted within 1.32 times the cation's usual distance to its three nearest anions, and their means are over the cations. The mean bond length averages each kind of bond's median. The formation energy is from the elements' crystals and molecules, whose runs had their own cutoff and k-meshes, with no correction. The electrons' responses are plain r²SCAN's. The spectrum is of independent electrons on a finer mesh, with the empty bands raised by HSE06's shift. Tauc's line is fitted where α is 30,000 to 200,000 per cm, and no gap is given where it ends well below the cells' lowest transitions. The index is at 633 nm, from ε∞ in a finite field, with that spectrum's dispersion.", "check_against_measurements": {"summary": "Against measurements on dense films and bulk glasses of oxides and oxynitrides, this method's mean error, and its root-mean-square error in a change, were: density 1% low and 5% (45 cases); Young's modulus 18% low and 21% (29 cases); index 1% high and 3% (34 cases); dielectric constant κ 3% low and 37% (76 cases); Tauc gap 13% low and 23% (31 cases, and 1 with no value). Over amorphous materials of all sorts, they were 1% high and 2% for 50 bond lengths, and 1% high and 13% for 53 coordination numbers. No formation energy or thermal conductivity was compared.", "properties": {"density": {"bar": "met", "least_change_taken_as_resolved": "12%"}, "Young's modulus": {"bar": "missed, with an error in a change of 21% (23% among films), against a bar of 11% and 64% for predicting no change", "least_change_taken_as_resolved": "26%"}, "refractive index": {"bar": "missed, with an error in a change of 4.1% among films, against a bar of 3.5% and 19% for predicting no change", "least_change_taken_as_resolved": "7%"}, "dielectric constant κ": {"bar": "missed, with an error in a change of 37% (45% among films), against a bar of 15% and 90% for predicting no change", "least_change_taken_as_resolved": "57%"}, "mean bond length": {"bar": "missed, with an error in a change of 2.7% among films, against a bar of 2% and 22% for predicting no change", "least_change_taken_as_resolved": "4%"}, "mean coordination number": {"bar": "missed, with an error in a change of 13% (15% among films), against a bar of 10% and 69% for predicting no change", "least_change_taken_as_resolved": "17%"}}}, "atoms_in_the_cell": {"Hf": 7, "O": 57, "Sn": 5, "Zn": 33}, "density_g_per_cm3": 6.69, "youngs_modulus_gpa": 123.916, "mean_coordination": 4.822, "mean_bond_length_angstrom": 2.026, "formation_energy_ev_per_atom": -2.028, "bulk_modulus_gpa": 131.795, "shear_modulus_gpa": 46.124, "failures": [], "structure_from_the_learned_potential": {"cubic_cell_side_angstrom": 10.708, "positions_angstrom": {"Hf": [[10.42, 5.511, 5.855], [1.851, 8.79, 8.949], [2.764, 7.866, 5.656], [8.28, 1.654, 9.68], [7.561, 4.005, 6.538], [1.791, 2.789, 5.639], [3.624, 0.684, 0.205]], "O": [[1.588, 8.815, 4.24], [10.009, 1.391, 0.098], [3.736, 6.652, 7.143], [10.475, 6.965, 1.162], [10.653, 3.341, 5.039], [9.25, 7.907, 3.802], [6.553, 7.005, 4.746], [6.589, 5.518, 7.564], [5.004, 1.875, 3.838], [9.295, 4.607, 7.349], [5.837, 4.177, 5.356], [2.141, 10.523, 9.893], [5.339, 5.579, 10.197], [0.949, 6.937, 9.171], [7.548, 3.328, 10.616], [6.958, 2.873, 8.149], [5.452, 7.99, 1.768], [3.428, 3.209, 6.777], [7.754, 7.877, 9.819], [4.579, 2.425, 1.002], [1.136, 4.442, 6.93], [7.546, 0.58, 0.741], [9.568, 1.795, 8.138], [2.174, 1.027, 4.359], [0.965, 7.131, 6.451], [3.367, 7.947, 10.001], [2.76, 3.692, 4.048], [1.499, 1.243, 6.992], [3.413, 10.171, 1.99], [7.373, 3.279, 2.739], [2.002, 1.614, 1.485], [4.038, 1.629, 9.097], [5.177, 10.22, 10.551], [1.955, 4.425, 1.389], [5.902, 8.307, 7.912], [9.0, 7.162, 6.651], [2.734, 4.934, 9.634], [4.305, 9.129, 5.054], [8.908, 0.91, 3.412], [7.438, 10.043, 5.799], [8.644, 4.873, 4.768], [10.707, 9.561, 8.66], [7.915, 2.19, 5.515], [4.58, 5.002, 2.242], [2.559, 9.364, 7.152], [7.814, 6.0, 1.669], [10.124, 10.13, 5.908], [10.416, 4.498, 10.428], [0.805, 5.982, 3.939], [3.697, 6.539, 4.444], [4.941, 0.711, 6.601], [10.043, 3.353, 2.165], [7.329, 0.245, 8.619], [6.167, 10.095, 3.284], [1.257, 2.563, 9.441], [2.23, 7.056, 1.813], [10.673, 9.754, 2.327]], "Sn": [[0.639, 2.857, 0.679], [9.067, 2.912, 3.881], [2.688, 5.447, 3.109], [1.23, 5.909, 0.129], [0.413, 7.75, 2.924]], "Zn": [[5.753, 1.349, 8.234], [6.513, 2.197, 1.351], [5.625, 9.575, 6.482], [2.919, 3.211, 8.636], [10.548, 3.641, 8.462], [8.687, 4.34, 1.147], [6.553, 9.36, 9.433], [3.234, 0.571, 7.534], [0.502, 0.776, 8.769], [2.133, 5.82, 7.889], [1.627, 10.689, 2.7], [5.924, 6.235, 1.22], [7.026, 0.717, 4.347], [4.282, 10.681, 3.812], [6.513, 4.429, 9.291], [3.358, 2.353, 2.774], [7.983, 6.282, 3.57], [10.258, 8.53, 7.124], [5.434, 8.167, 3.699], [9.339, 0.344, 1.579], [7.598, 7.116, 8.046], [7.919, 8.223, 5.436], [5.68, 3.914, 3.448], [3.649, 8.362, 1.143], [4.826, 2.482, 5.695], [4.014, 4.301, 0.388], [6.243, 9.873, 1.423], [9.539, 9.903, 4.098], [8.693, 0.588, 6.774], [4.698, 7.006, 8.889], [5.218, 5.967, 5.949], [8.796, 7.237, 0.428], [1.27, 10.5, 5.611]]}}, "structure_relaxed_by_dft": {"cubic_cell_side_angstrom": 10.684, "positions_angstrom": {"Hf": [[10.383, 5.512, 5.836], [1.823, 8.768, 8.937], [2.762, 7.849, 5.647], [8.255, 1.643, 9.652], [7.547, 3.993, 6.525], [1.791, 2.799, 5.638], [3.604, 0.684, 0.212]], "O": [[1.586, 8.804, 4.228], [9.991, 1.389, 0.093], [3.718, 6.643, 7.123], [10.452, 6.942, 1.164], [10.624, 3.33, 5.038], [9.215, 7.893, 3.78], [6.528, 6.986, 4.738], [6.561, 5.493, 7.554], [5.026, 1.88, 3.827], [9.268, 4.607, 7.339], [5.833, 4.173, 5.344], [2.106, 10.486, 9.907], [5.323, 5.557, 10.173], [0.922, 6.921, 9.146], [7.537, 3.317, 10.596], [6.961, 2.845, 8.135], [5.449, 7.967, 1.76], [3.428, 3.242, 6.761], [7.719, 7.843, 9.795], [4.57, 2.415, 0.993], [1.132, 4.438, 6.901], [7.521, 0.569, 0.728], [9.561, 1.794, 8.122], [2.227, 1.009, 4.344], [0.959, 7.129, 6.433], [3.337, 7.903, 9.978], [2.748, 3.677, 4.038], [1.504, 1.247, 6.967], [3.415, 10.15, 1.986], [7.366, 3.286, 2.73], [2.003, 1.611, 1.489], [4.02, 1.603, 9.066], [5.141, 10.17, 10.522], [1.949, 4.419, 1.388], [5.887, 8.272, 7.882], [8.982, 7.132, 6.62], [2.729, 4.931, 9.613], [4.288, 9.108, 5.051], [8.884, 0.913, 3.39], [7.43, 10.023, 5.775], [8.626, 4.867, 4.758], [10.66, 9.535, 8.644], [7.893, 2.182, 5.504], [4.568, 4.991, 2.242], [2.559, 9.344, 7.145], [7.801, 5.988, 1.658], [10.105, 10.114, 5.883], [10.388, 4.492, 10.405], [0.794, 5.968, 3.941], [3.688, 6.514, 4.442], [4.941, 0.715, 6.571], [10.041, 3.359, 2.172], [7.32, 0.224, 8.592], [6.145, 10.068, 3.283], [1.274, 2.559, 9.429], [2.225, 7.047, 1.819], [10.65, 9.72, 2.303]], "Sn": [[0.64, 2.852, 0.68], [9.048, 2.906, 3.868], [2.68, 5.432, 3.103], [1.231, 5.902, 0.127], [0.407, 7.734, 2.92]], "Zn": [[5.743, 1.332, 8.22], [6.505, 2.194, 1.358], [5.622, 9.547, 6.463], [2.936, 3.209, 8.622], [10.531, 3.63, 8.439], [8.687, 4.34, 1.135], [6.521, 9.327, 9.414], [3.234, 0.554, 7.498], [0.508, 0.776, 8.773], [2.116, 5.81, 7.869], [1.621, 10.658, 2.692], [5.914, 6.213, 1.212], [6.976, 0.741, 4.34], [4.246, 10.67, 3.825], [6.512, 4.416, 9.271], [3.356, 2.339, 2.774], [7.946, 6.267, 3.555], [10.236, 8.517, 7.09], [5.413, 8.155, 3.688], [9.315, 0.323, 1.56], [7.585, 7.089, 8.015], [7.894, 8.204, 5.418], [5.674, 3.911, 3.438], [3.647, 8.347, 1.136], [4.821, 2.491, 5.687], [4.003, 4.286, 0.391], [6.223, 9.847, 1.422], [9.492, 9.888, 4.083], [8.681, 0.593, 6.753], [4.685, 6.976, 8.871], [5.194, 5.952, 5.937], [8.778, 7.233, 0.428], [1.276, 10.472, 5.596]]}}, "run_times": ["melt and quench on the learned potential PET-MAD-S 1.6 (with VASP's single points, to correct its pressure), 6 runs (99 to 102 atoms): 2,310 to 4,469 s each on 16 vCPUs (AMD EPYC, Intel Xeon).", "r²SCAN+rVV10 relaxation in VASP, 6 runs (99 to 102 atoms): 1,204 to 6,019 s each on 16 vCPUs (AMD EPYC).", "r²SCAN response to a field in VASP, 4 runs (99 to 102 atoms): 2,251 to 3,236 s each on 16 vCPUs (AMD EPYC).", "r²SCAN+rVV10 force constants in VASP, 4 runs (99 to 102 atoms): 1,723 to 4,347 s each on 16 vCPUs (AMD EPYC, Intel Xeon).", "r²SCAN+rVV10 elastic constants in VASP, 6 runs (99 to 102 atoms): 2,599 to 8,496 s each on 16 vCPUs (AMD EPYC, Intel Xeon).", "HSE06 levels in VASP, 4 runs (99 to 102 atoms): 283 to 483 s each on 16 vCPUs (AMD EPYC, Intel Xeon).", "r²SCAN optical spectrum in VASP, 4 runs (99 to 102 atoms): 1,757 to 2,460 s each on 16 vCPUs (AMD EPYC)."]}